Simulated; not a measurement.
{"formula": "In2GaAlTe4", "space_group": "C2", "property": "Seebeck coefficient against doping and temperature", "of": {"carriers": "holes"}, "method": {"name": "Boltzmann equation at a constant relaxation time, on HSE06's bands with spin–orbit coupling, as our own script fitted them to its levels and r²SCAN's", "program": "The DFT code and BoltzTraP2 26.3.1", "known_error": "In our tests on 16 doped crystals with gaps under 1 eV in r²SCAN, it missed 66 measured coefficients by 20 μV/K in the median, and nine in ten by under 70."}, "notes": ["BoltzTraP2 interpolated the bands from 824 k-points that symmetry leaves distinct, and misses further points near the edges by about 2 meV.", "Each mass is that of one parabolic band with as many holes and the same conductivity or Seebeck coefficient. Those are of the holes alone, and count the undoped crystal's own among them.", "The values without an axis are for grains of all orientations side by side. In so low a symmetry the axes are the conductivity's principal ones, which are found anew at each doping and temperature.", "While one sign of carrier conducts, the coefficient depends on how the relaxation time changes with energy, and not on its length. The second set of values has scattering in proportion to the density of states, which in doped crystals missed measurements by more, nearly always falling short, and sometimes had the wrong sign.", "The highest power factor is sought among the dopings of 10¹⁷ to 10²¹ per cm³ that give the coefficient the carriers' own sign, and leave the Fermi level within 0.5 eV of the gap.", "Doping only moves the Fermi level in the static crystal's bands, which is crude at 10²¹ per cm³. Phonon drag and polarons are left out, and whether the crystal can be so doped or so heated isn't calculated.", "The remaining notes are on the crystal's structure and ground state.", "Without spin–orbit coupling, a narrow gap in r²SCAN+rVV10 of a compound of Sb, Te, Hg or Tl can be too wide as well as too narrow."], "caution": "Some of these results are doubtful; see the notes after them.", "structure": {"cell": {"a": 8.89, "b": 10.439, "c": 7.126, "beta": 128.2}, "sites": [["In", "2a", 0, 0, 0], ["In", "2b", 0, 0.2508, 0.5], ["Ga", "2a", 0, 0.4194, 0], ["Al", "2b", 0, 0.6703, 0.5], ["Te", "4c", 0.2071, 0.5295, 0.429], ["Te", "4c", 0.2175, 0.7795, 0.9253]], "relaxed_in": "r²SCAN+rVV10", "starting_structure": "a calculated one from the Alexandria database"}, "values": {"net_doping_per_cm3": [1e+18, 1e+19, 1e+20, 1e+21], "seebeck_coefficient_microvolt_per_K": {"300 K": [544, 349, 168, 44], "600 K": [572, 437, 245, 85], "900 K": [-123, 342, 292, 121]}, "seebeck_coefficient_with_scattering_by_density_of_states_microvolt_per_K": {"300 K": [456, 268, 124, 27], "600 K": [532, 385, 202, 51], "900 K": [-55, 327, 246, 75]}, "seebeck_coefficient_by_axis_microvolt_per_K": {"best conducting": {"300 K": [542, 346, 162, 46], "600 K": [622, 433, 240, 89], "900 K": [-432, 468, 292, 124]}, "second": {"300 K": [520, 326, 190, 39], "600 K": [621, 454, 256, 78], "900 K": [458, 115, 296, 112]}, "third": {"300 K": [578, 380, 154, 46], "600 K": [447, 425, 238, 90], "900 K": [387, 440, 288, 128]}}, "conductivity_over_relaxation_time_1e18_per_ohm_m_s": {"300 K": [0.042, 0.42, 4.0, 36], "600 K": [0.041, 0.39, 3.8, 36], "900 K": [0.29, 0.45, 3.7, 35]}, "conductivity_over_relaxation_time_by_axis_1e18_per_ohm_m_s": {"best conducting": {"300 K": [0.055, 0.55, 5.2, 42], "600 K": [0.05, 0.49, 4.8, 43], "900 K": [0.56, 0.5, 4.5, 43]}, "second": {"300 K": [0.038, 0.37, 3.6, 39], "600 K": [0.038, 0.37, 3.8, 37], "900 K": [0.17, 0.45, 3.7, 35]}, "third": {"300 K": [0.033, 0.33, 3.2, 27], "600 K": [0.035, 0.3, 2.9, 27], "900 K": [0.15, 0.4, 2.8, 27]}}, "undoped_seebeck_coefficient_microvolt_per_K": {"600 K": -295, "900 K": -210}, "undoped_seebeck_coefficient_with_scattering_by_density_of_states_microvolt_per_K": {"600 K": -201, "900 K": -138}, "undoped_seebeck_coefficient_by_axis_microvolt_per_K": {"best conducting": {"600 K": -633, "900 K": -470}, "second": {"600 K": 523, "900 K": 427}, "third": {"600 K": 367, "900 K": 336}}, "undoped_conductivity_over_relaxation_time_1e18_per_ohm_m_s": {"600 K": 0.017, "900 K": 0.31}, "undoped_conductivity_over_relaxation_time_by_axis_1e18_per_ohm_m_s": {"best conducting": {"600 K": 0.034, "900 K": 0.64}, "second": {"600 K": 0.0084, "900 K": 0.15}, "third": {"600 K": 0.0072, "900 K": 0.13}}, "undoped_carriers_of_each_sign_per_cm3": {"600 K": 1.4e+17, "900 K": 2.8e+18}, "fermi_level_below_the_valence_band_top_eV": {"300 K": [-0.09, -0.03, 0.05, 0.24], "600 K": [-0.24, -0.13, 0.0, 0.23], "900 K": [-0.33, -0.24, -0.05, 0.21]}, "conductivity_mass_in_electron_masses": {"300 K": [0.67, 0.67, 0.71, 0.79], "600 K": [0.73, 0.73, 0.74, 0.79], "900 K": [0.76, 0.76, 0.76, 0.81]}, "seebeck_mass_in_electron_masses": {"300 K": [1.5, 1.5, 1.6, 1.5], "600 K": [1.5, 1.5, 1.5, 1.5], "900 K": [1.5, 1.5, 1.5, 1.5]}, "highest_power_factor_over_relaxation_time_1e10_W_per_m_K2_s": {"300 K": 12, "600 K": 29, "900 K": 51}, "doping_at_that_power_factor_per_cm3": {"300 K": 1e+20, "600 K": 4e+20, "900 K": 8e+20}, "seebeck_coefficient_at_that_power_factor_microvolt_per_K": {"300 K": 141, "600 K": 145, "900 K": 135}, "gap_of_these_bands_eV": 0.7}, "ground_state": {"method": "r²SCAN+rVV10", "program": "dft", "energy_above_hull_meV_per_atom": 118, "magnetic_order": "none"}, "notes_on_the_results": {"notes": ["The bands are r²SCAN's, corrected by a fit to HSE06's own levels at 40 k-points. Near the edges the fit misses a point that is left out of it by about 5 meV, on average.", "The bands have a gap of 0.70 eV, against a gap of 0.49 eV in r²SCAN with spin–orbit coupling. HSE06 was made self-consistent on a thin k-mesh, which can widen a narrow gap by about 0.05 eV.", "Within 0.3 eV of their top, the valence bands have maxima at a point near k = (0.08, 1, 0.19) (2 valleys, in one spin–orbit branch), at a point near k = (0, 0.67, 0) (2 valleys, in one spin–orbit branch, 0.02 eV lower), at a point near k = (0, 0.67, 0) (2 valleys, in one spin–orbit branch, 0.05 eV lower), at a point near k = (0.03, 1, −0.25) (2 valleys, in one spin–orbit branch, 0.08 eV lower) and further off at other points. Here k is in the reciprocal axes of the conventional cell. Valleys with a barrier of under 15 meV between them count as one. Where the coupling parts the spins, a valley that is named for a point may lie beside it.", "The undoped crystal's own electrons and holes change the coefficient by 10 μV/K or more up to 10¹⁸ per cm³ at 600 K and up to 10¹⁹ at 900 K, and the second set's often at heavier doping and lower temperature too. Those values, of which some even have their sign reversed, hang on the gap, and on giving electrons and holes the same relaxation time.", "The undoped values hang on the gap, and the coefficient above all on the assumption that electrons and holes have the same relaxation time. At 300 K the gap is too wide for the sums to give them."]}, "run_times": {"this_property": ["r²SCAN single point, 2 runs (8 atoms): 9 s (36 k-points) and 22 s (168 k-points) on 4 vCPUs (AMD EPYC).", "r²SCAN single point with band energies (8 atoms, 90 k-points, bands at 148 k-points): 17 s on 16 vCPUs (AMD EPYC).", "r²SCAN single point with band energies, 2 runs (8 atoms, 90 k-points): 26 s (bands at 52 k-points) and 31 s (bands at 67 k-points) on 4 vCPUs (AMD EPYC).", "r²SCAN+SOC single point with band energies, 12 runs (8 atoms, 72 k-points): from 12 s (bands at 8 k-points) to 72 s (bands at 89 k-points) on 16 vCPUs (Intel Xeon), summing to 9.8 min.", "Gaussian-process model of a hybrid's correction to the bands, 3 runs: 3 to 4 s each on 4 vCPUs (Intel Xeon), summing to 10 s.", "HSE06+SOC single point with band energies, 2 runs (8 atoms, 16 k-points, light settings): 1.9 min (bands at 14 k-points) and 3.3 min (bands at 18 k-points) on 16 vCPUs.", "BoltzTraP2, band interpolation and Boltzmann transport (8 atoms, 10 bands, 824 irreducible k-points): 28 s on 4 vCPUs (Intel Xeon).", "BoltzTraP2, band interpolation and search for valleys (8 atoms, 10 bands, 824 irreducible k-points): 24 s on 4 vCPUs (Intel Xeon).", "Together these used 4.2 vCPU-hours."]}}